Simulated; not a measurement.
{"formula": "Li2UCl6", "space_group": "P-31c", "property": "magnetic ground state among collinear orders", "method": {"name": "r²SCAN+rVV10", "program": "dft", "known_error": "On compounds of Ce, Yb and the actinides in our tests, it told rightly whether a magnet has a net moment or is an antiferromagnet in 29 of 41, and gave moments to 30 of 43 that have no magnetic order. Its competing phases and elements may have used any of our builds. Put on one zero, their energies agreed within 0.13 meV per atom in nine of ten, but about one magnetic run in fifty ended in another state."}, "notes": ["The moments are spins alone, and a site's is that within a sphere whose radius is about 0.4 of its atom's shortest bond.", "The values with spin–orbit coupling rest on a further run, with no atom moved and the spins started along c. All the others leave it out. A small change in an actinide's spin doesn't show that the coupling matters little.", "A partly filled 5f shell has several states in r²SCAN, and a calculation can end in one that is up to 0.1 eV per atom above the lowest, with another gap and another ranking of the magnetic orders. In our tests against measurement, r²SCAN bound uranium's fluorides and chlorides too strongly, by 0.06 to 0.24 eV per atom, and most at its highest valences.", "The moments on uranium are the spins alone, without the orbital moment, which opposes the spin and is usually as large or larger. The real moments on uranium, and their order, may be quite different, or they may vanish.", "r²SCAN puts the filled 5f levels of uranium too high and the empty ones too low, so the real gap may be much wider than r²SCAN's, as it was by 1.5 to 2 eV in our tests of three dioxides.", "With spin–orbit coupling a gap in r²SCAN+rVV10 is usually too narrow, so it needn't be nearer the real one than the gap without."], "caution": "Some of these results are doubtful; see the notes after them.", "structure": {"cell": {"a": 6.506, "c": 11.765}, "sites": [["Li", "2a", 0, 0, 0.25], ["Li", "2c", "1/3", "2/3", 0.25], ["U", "2d", "2/3", "1/3", 0.25], ["Cl", "12i", 0.0062, 0.3334, 0.129]], "relaxed_in": "r²SCAN+rVV10", "starting_structure": "a guess, made by putting other elements into another crystal's structure, and relaxing or resizing it with learned potentials"}, "values": {"magnetic_order": "ferromagnetic", "kind_of_order_is_decided_in_this_method": false, "net_moment_μB_per_formula_unit": 2.0, "magnetisation_T": 0.11, "site_moments_μB": {"U": 1.88}, "with_spin_orbit": {"sizes_of_spin_moments_μB": {"U": 1.76}, "net_spin_moment_μB_per_formula_unit": 1.9}, "without_it_on_the_same_k_points": {"sizes_of_spin_moments_μB": {"U": 1.88}, "net_spin_moment_μB_per_formula_unit": 2.0}, "list_of_orders": [{"order": "spins opposed in none of the U–U pairs at 6.51 Å and all at 6.98 Å", "energy_meV_per_magnetic_atom": 0.0}, {"order": "parallel spins", "energy_meV_per_magnetic_atom": 0}, {"order": "spins opposed in none of the U–U pairs at 6.51 Å and half at 6.98 Å", "energy_meV_per_magnetic_atom": 0.0}, {"order": "spins opposed in 2/3 of the U–U pairs at 6.51 Å and 2/3 at 6.98 Å", "energy_meV_per_magnetic_atom": 0.1}]}, "ground_state": {"method": "r²SCAN+rVV10", "program": "dft", "energy_above_hull_meV_per_atom": 27}, "notes_on_the_results": {"notes": ["By their coarse meshes of k-points, the list's energies can be several meV off.", "The lowest orders that were compared lie within 1 meV per magnetic atom of each other, so in this method the crystal would order only below about 10 K, if at all, unless other pairs of spins couple more strongly.", "Another structure of this formula, one from the Materials Project in space group P-31m, lies 8 meV per atom below the crystal.", "The magnetic order is undecided, since the lowest states are too close to rank with confidence. One of them has opposed spins and no net moment, and the values are for another.", "This is the lowest state found from 12 collinear starts. The list's distances and energies, per U, are from rougher runs with fewer k-points, on the structure relaxed from parallel spins. With the full k-points, and relaxed only where that promised a gain, the best other state lies within 0.1 meV per U of it. The list leaves out further states, from +0.1 up.", "A run with spin–orbit coupling can settle in several states, so it was started both afresh and from the saved density of a run without the coupling. The start from the density gives the values with the coupling, since it ended 70 meV per uranium atom below the fresh start, which had a gap of 0.25 eV. These starts can't rule out a still lower state. Each run that read the density was on the DFT code, and its time includes a repeat of the run that saved it."]}}